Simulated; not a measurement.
{"formula": "Rb6Cl5", "space_group": "C2/m", "property": "barrier to an ion's migration", "of": {"ion": "Rb", "charge": 1, "mechanism": "interstitial", "path": "the easiest that leads in all three directions"}, "method": {"name": "r²SCAN+rVV10 in a supercell, on paths from nudged elastic bands in the learned potential PET-OMat", "program": "The DFT code, with UPET 0.3.1 and ASE 3.30 for the paths", "known_error": "For insulators' own interstitials we have compared only four barriers with measurements, and plain r²SCAN was 0.2 to 0.4 eV too low for F in three fluorites, and 0.06 for Ag in AgBr; none of those tests was on a magnet."}, "notes": ["The barrier is the least energy, above the lowest form of one isolated interstitial, at which the hops that were found join into one network in three directions. The energy to make the interstitial, its binding to other defects, and zero-point motion are left out.", "The potential's own figures, the hops' lengths and the size corrections come from structures that the learned potential PET-OMat relaxed and DFT didn't. The potential was trained on PBE, and has no notion of charge.", "Each energy has its own size correction, for the strain between the defect and its periodic copies, which the potential finds in a cell of 275 atoms.", "The search follows a limited number of forms and hops, and can miss a lower path.", "Fixed settings of the search for hops, unless a run says otherwise: BFGS relaxes the defect's forms to 0.015 eV/Å or for 150 steps, whichever comes first. Each hop is first relaxed halfway along, in up to 5 of the roomiest ways past the atoms in between. Only hops that may bear on a barrier, and a few more, get a band, by one of those ways. Another way gets one only if its middle lies below that band's top, so a lower way can be missed. A band starts with 5 to 9 images between its ends, and has springs of 1 eV/Å² and the improved tangent. FIRE moves it to 0.3 eV/Å or for 25 steps, and then, with its top image climbing and looser limits for the others, to 0.04 eV/Å or for 80 steps. A band that passes a resting place is split there. A top image that hasn't settled is then moved on its own, by BFGS. A hop is given up if its ends relax to other places, if over 0.12 eV/Å is left on its top image, or if an atom jumps over 2.2 Å between images. In a larger cell BFGS relaxes each form and saddle to 0.01 eV/Å or for 110 steps, with a saddle kept from moving along its unstable mode, or along its band if none is found. It counts as lost there if its fastest atom's distance to one of its 4 nearest neighbours changes by over 0.3 Å. Any band still running 120 minutes into the search is stopped, and so is any relaxation at 180 minutes.", "Fixed settings of the denser bands in PET-OMat: up to 12 hops that still have no saddle, and may decide the easiest path or the barrier that was asked for, get such bands from two starts, and keep the lower. Those have 7 to 35 images between their ends, whatever number the run has set, and springs of 5 eV/Å². FIRE moves them whole for up to 250 steps, and only then do their top images climb, by BFGS. They are given up 220 minutes into the search, and in this potential the search's other two limits on time are 180 minutes longer than usual.", "Fixed settings of DFT's correction of a hop: it takes up to 10 quasi-Newton steps, which start from the potential's force constants and move no atom over 0.2 Å. They end once the next is predicted to change the energy by under 0.02 eV, or 0.06 after the last that is allowed, and that change is added. A saddle whose first forces reach 0.15 eV/Å (rms) is also tested by a step off it, if any step is left.", "The remaining notes are on the crystal's structure and ground state.", "r²SCAN+rVV10 can choose the wrong magnetic order, or give one to a crystal that really has none."], "caution": "Some of these results are doubtful; see the notes after them.", "structure": {"cell": {"a": 8.063, "b": 13.963, "c": 8.063, "beta": 109.5}, "sites": [["Rb", "4i", 0.2481, 0, 0.7521], ["Rb", "8j", 0.2486, 0.1678, 0.2492], ["Cl", "2a", 0, 0, 0], ["Cl", "4g", 0, 0.3329, 0], ["Cl", "4h", 0, 0.1665, 0.5]], "relaxed_in": "r²SCAN+rVV10", "starting_structure": "a calculated one from the Alexandria database"}, "values": {"barrier_in_all_three_directions_eV": 0.18, "hops_calculated_in_DFT": [{"between": "form B and form B", "length_Å": 1.96, "direction": "along [1 0 −1]", "saddle_above_the_lowest_form_eV": 0.14}, {"between": "form A and form B", "length_Å": 1.96, "saddle_above_the_lowest_form_eV": 0.15}, {"between": "form B and form D", "atoms_move_by_Å": [2.92, 2.71], "saddle_above_the_lowest_form_eV": 0.17}, {"between": "form C and form A", "length_Å": 2.24, "direction": "along [1 0 −1]", "saddle_above_the_lowest_form_eV": 0.17}, {"between": "form A and form D", "atoms_move_by_Å": [2.96, 2.58], "saddle_above_the_lowest_form_eV": 0.18}, {"between": "form C and form D", "length_Å": 3.97, "saddle_above_the_lowest_form_eV": 0.18}, {"between": "form B and form D", "atoms_move_by_Å": [2.96, 2.71], "saddle_above_the_lowest_form_eV": 0.18}, {"between": "form C and form D", "atoms_move_by_Å": [2.8, 2.75], "saddle_above_the_lowest_form_eV": 0.18}, {"between": "form B and form D", "atoms_move_by_Å": [2.92, 2.72], "saddle_above_the_lowest_form_eV": 0.2}, {"between": "form A and form D", "atoms_move_by_Å": [2.77, 2.69], "saddle_above_the_lowest_form_eV": 0.21}, {"between": "form B and form D", "atoms_move_by_Å": [2.71, 2.69], "saddle_above_the_lowest_form_eV": 0.23}, {"between": "form A and form D", "atoms_move_by_Å": [2.92, 2.77], "saddle_above_the_lowest_form_eV": 0.24}, {"between": "form C and form A", "atoms_move_by_Å": [3.9, 2.58], "saddle_above_the_lowest_form_eV": 0.27}, {"between": "form A and form A", "atoms_move_by_Å": [3.9, 2.58], "saddle_above_the_lowest_form_eV": 0.28}], "energy_above_the_lowest_form_eV": {"form C": 0.0, "form B": 0.0, "form A": 0.01, "form D": 0.17}, "size_correction_in_the_barrier_eV": 0.01, "by_the_learned_potential_alone": {"barrier_in_all_three_directions_eV": 0.22, "energies_along_the_limiting_hop_without_size_correction_eV": [0.01, 0.12, 0.17, 0.2, 0.15, 0.2, 0.19, 0.18, 0.21, 0.23, 0.23]}}, "ground_state": {"method": "r²SCAN+rVV10", "program": "dft", "energy_above_hull_meV_per_atom": 36, "magnetic_order": "ferromagnetic", "kind_of_order_is_decided_in_this_method": false}, "notes_on_the_results": {"notes": ["The supercell has 55 atoms and repeats every 13.2 Å, with the crystal's lattice held. The interstitial is made by adding Rb⁺, against a uniform background charge, so no polaron goes with it. The crystal's gap is too narrow to tell whether the interstitial keeps that charge, or passes some of it to the bands.", "As the potential relaxes it, without DFT, the interstitial can rest in several forms. Form A is at (0.26, 0.00, 0.44), with 3 Cl at 3.18 to 3.24 Å and 3 Rb at 3.40 Å. Form B, which is 0.01 eV lower, is at (0.43, 0.10, 0.57), with 3 Cl at 3.20 to 3.26 Å and 3 Rb at 3.38 Å. Form C, which is 0.01 eV lower, is at (0.43, 0.00, 0.27), with 3 Cl at 3.20 Å and 3 Rb at 3.39 Å. Form D, which is 0.20 eV higher, is at (0.38, 0.33, 0.10), with 4 Cl at 2.98 to 3.05 Å and 4 Rb at 3.48 to 3.55 Å.", "The path passes a resting place that DFT didn't calculate, and that the potential, on a structure that it alone relaxed, puts within 0.15 eV of the lowest form. If DFT had it lower than that form, the barrier would be higher by the difference.", "In the potential the limiting hop only rises, with no saddle, so its top is the interstitial at its upper end.", "The supercell's net moment is 5.0 μB with the interstitial at rest, and 5.0 at the saddle. Each was started from one pattern of spins, and other states of the spins or orbitals, which weren't searched, could shift the barrier.", "On the potential's interstitial and saddle, r²SCAN+rVV10 found forces of 0.07 eV/Å (rms). Relaxing them in r²SCAN+rVV10 moved atoms by up to 0.16 Å. That took 2 steps for the interstitial and 1 step for the saddle.", "Of 40 candidate hops, the potential has a finished band for 35. With no correction for the cell's size, it has the limiting hop's top at 0.23 eV. The lowest hops that this calculation left to the potential are one from form B to form C, of 1.97 Å, with its top at 0.14 eV; one from form B to form D, in which 2 atoms move together, by 2.80 and 2.72 Å, at 0.23 eV; one from form B to form D, in which 2 atoms move together, by 2.96 and 2.71 Å, at 0.23 eV. Those with no finished band include one from form B to form D, of 4.24 Å, whose roughly relaxed middle lies at 0.34 eV.", "The easiest path takes 0.18 eV, by a calculation that rests partly on structures which only the potential relaxed.", "To the potential this lattice is squeezed, with a mean pressure of 1.0 GPa, which can shift its own values. PET-OMat takes no spins as input, and learned mostly from parallel ones.", "In the supercell the potential has 0.15 eV for the saddle that limits its own easiest path, and on the same structures, with no atom moved, a second potential, MACE-MPA-0, has 0.24 eV.", "The remaining notes are on the crystal's structure and ground state.", "The magnetic order is undecided, since a rougher run with opposed spins, which are slight within the atomic spheres, ended near or below parallel spins and wasn't followed up.", "In r²SCAN+rVV10, a gap as narrow as this crystal's is often half the real one, or less."]}, "run_times": {"this_property": ["The learned potential PET-OMat, relaxations and nudged elastic bands for an interstitial's hops, then single points of the smaller cell in MACE-MPA-0 (56 atoms, at least 35 paths, minima and saddles relaxed again with 276 atoms): 35 min on 16 vCPUs (AMD EPYC).", "The learned potential PET-OMat, finite-difference Hessian to precondition DFT's steps, 18 runs (56 atoms): 18 to 42 s each on 4 vCPUs, summing to 7.3 min.", "r²SCAN+rVV10 single point, 42 runs (56 atoms, 4 k-points, spin-polarised, charged cell): 24 s to 1.9 min each on 16 vCPUs (Intel Xeon), summing to 36 min.", "Together these used 19 vCPU-hours."]}}